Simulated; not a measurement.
{"series": "Er on As's site in different crystals", "what_changes": "the host, in order of its band gap", "about": "These values are gathered from the members' own records, and the series may have further members that aren't given here. A pair of members is compared in the methods that have both. The methods disagree on it if two put it in opposite orders, each by more than any stated margin, and it's otherwise too close to tell if one is within that margin. Signs are counted likewise. A percentage is null where the mean size is within the margin. Agreement between methods doesn't show that they're right.", "quantities": [{"quantity": "formation energy from the elements at 0 K, with the Fermi level in mid-gap, in eV", "methods_and_checks": ["The guest comes from its element at 0 K, and any atom that it replaces returns to its own, so no compound limits their chemical potentials. The Fermi level is in the middle of HSE06's gap, and each method has its own lowest charge there. The elements have r²SCAN's structures and magnetic orders in each method, but for weak moments and moves worth under 0.05 eV, and any change that r²SCAN found in a larger supercell is added in each. Unless it's noted otherwise, the r²SCAN and rev-vdW-DF2 values are VASP's, shifted by our DFT code's difference from it on single points in r²SCAN. The HSE06 value comes from the same code and supercells as its levels, with no dispersion forces. The rev-vdW-DF2 value comes from single points in VASP on r²SCAN's structures and spins, at each charge within 0.5 eV of the lowest in r²SCAN. HSE06's and rev-vdW-DF2's formation energies haven't been checked against measurements."], "members": [{"member": "As2Se3 (C2/m)", "note": "The 4f electrons of Er are held in the core, in the metal too, which may move all these values alike by some tenths of an eV. Its 4f electrons are held in the core.", "r²SCAN+rVV10": -4.72, "rev-vdW-DF2": -4.0}, {"member": "As2Se3 (P2_1/c)", "note": "The 4f electrons of Er are held in the core, in the metal too, which may move all these values alike by some tenths of an eV. Its 4f electrons are held in the core.", "r²SCAN+rVV10": -3.76, "rev-vdW-DF2": -3.35}], "agreement": {"margin": 0.1, "rev-vdW-DF2 against r²SCAN+rVV10": {"on_each_member's_sign": {"agree": 2, "disagree": 0}, "on_each_pair's_order": {"agree": 1, "disagree": 0}, "mean_difference": 0.565, "mean_absolute_difference_as_percent_of_the_mean_size": 13.3, "mean_absolute_difference_in_changes_between_members_as_percent_of_their_mean_size": 32.3}}}]}